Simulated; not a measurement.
{"material": "amorphous Hf₂Lu₂O₇ on 4H-SiC", "family": "amorphous insulators on GaN and silicon carbide", "design": {"channel": "4H-SiC", "host": "Hf", "guest": "Lu", "share": 0.5, "nitrogen": 0}, "what": "one cell of amorphous Hf₂Lu₂O₇", "formula": "Hf18Lu18O63", "method": "Quenched from the melt with the learned potential PET-MAD, which also gave the vibrations, and relaxed with its cell in r²SCAN (our DFT code). The gap with vibrations is from one snapshot, so its difference from the gap at rest is noisy. A gap is at Γ. It passes over one filled level for every 20 anions, and up to as many empty ones that are spread over fewer than ten atoms. The optical permittivity is from r²SCAN in VASP.", "check_against_measurements": {"summary": "Barriers for holes were compared with 18 photoemission values from three groups, mostly of simple oxides on GaN. A change of insulator within one group's values was 0.63 eV off, against 1.03 eV for predicting no change, but among the metal oxides alone it was hardly better than predicting no change. Barriers for electrons failed the same check (1.6 eV off, no better than no change), and oxynitrides, the interface's own dipole and the other properties are unchecked.", "properties": {"barrier for holes": {"bar": "missed, with an error in a change of 0.63 eV, where 0.5 was allowed and predicting no change gives 1.03", "least_change_taken_as_resolved": "0.65 eV"}}, "failed": {"barrier for electrons": "an error in a change of 1.63 eV, against a bar of 0.50 and 1.60 for predicting no change"}}, "known_limit": "Against 12 measured cases on GaN and SiC, ten of this method's conduction edges were within about 0.8 eV, as often high as low. MgO's was about 3 eV too low, and that of an oxide of Al and Ti 1.5 eV too high. So a change in the barrier for electrons between insulators was no better than predicting none.", "caveats": ["By our own rule, a cell is partly crystallised if its cations' strongest Bragg peak is over half a perfect crystal's. Glassy ones have 0.15 to 0.4 of it, and some lie between.", "The hybrid's gaps of these glasses can miss those of real films by about 2 eV either way. Silica's is 9.9 eV against a measured 8.9 (Afanas'ev and Stesmans, 2000), and MgO's barriers on GaN are 2.3 eV for holes and 0.1 for electrons, against a measured 1.2 and 2.8 (Supardan and colleagues, 2019)."], "quench_ps": 14.1, "partly_crystallised": false, "density_g_cm3": 8.982, "optical_permittivity_zz": 3.805, "gap_ev": {"r2scan": 4.238, "hse06": 5.34, "dielectric_dependent_pbe0": 6.201, "dielectric_dependent_pbe0_with_vibrations": 6.134}, "cations": {"Hf": {"anions_around": 6.389, "median_bond_angstrom": 2.112}, "Lu": {"anions_around": 6.389, "median_bond_angstrom": 2.228}}, "largest_force_left_ev_angstrom": 0.028, "structure_from_learned_potential": {"lattice_angstrom": [[11.077, 0.0, 0.0], [0.0, 11.077, 0.0], [0.0, 0.0, 11.077]], "sites_fractional": [["Lu", 0.2373, 0.3579, 0.6739], ["Lu", 0.8381, 0.5462, 0.6601], ["O", 0.5013, 0.0846, 0.8974], ["Hf", 0.674, 0.8293, 0.1972], ["Hf", 0.7583, 0.9806, 0.7213], ["O", 0.1389, 0.4748, 0.3012], ["Lu", 0.4079, 0.1644, 0.0432], ["Hf", 0.9017, 0.2214, 0.8316], ["O", 0.2631, 0.3236, 0.4693], ["O", 0.6375, 0.8727, 0.8196], ["Lu", 0.2733, 0.4294, 0.9779], ["O", 0.145, 0.0186, 0.4402], ["O", 0.8226, 0.7896, 0.0671], ["Hf", 0.2756, 0.3453, 0.2725], ["O", 0.9192, 0.1955, 0.429], ["O", 0.8851, 0.3796, 0.7354], ["O", 0.4104, 0.0138, 0.4748], ["Lu", 0.7532, 0.5685, 0.3109], ["O", 0.1078, 0.8023, 0.9288], ["O", 0.6425, 0.4412, 0.4226], ["Hf", 0.538, 0.4964, 0.7898], ["Lu", 0.3155, 0.6774, 0.7838], ["O", 0.0881, 0.4864, 0.0269], ["O", 0.6768, 0.1482, 0.3587], ["O", 0.9845, 0.9853, 0.1815], ["O", 0.9231, 0.9144, 0.6236], ["O", 0.9136, 0.6239, 0.8767], ["O", 0.4471, 0.6061, 0.6715], ["Hf", 0.3772, 0.9626, 0.2913], ["O", 0.6101, 0.3352, 0.8529], ["Lu", 0.6006, 0.0052, 0.4768], ["O", 0.0837, 0.4677, 0.593], ["Hf", 0.6922, 0.3635, 0.0181], ["O", 0.7738, 0.1024, 0.8865], ["Hf", 0.4884, 0.6149, 0.09], ["Lu", 0.2475, 0.6429, 0.2643], ["Lu", 0.5005, 0.2032, 0.749], ["Lu", 0.9821, 0.6754, 0.0608], ["O", 0.0167, 0.1112, 0.9375], ["Hf", 0.2747, 0.1357, 0.4896], ["O", 0.4349, 0.9733, 0.1044], ["O", 0.2705, 0.8272, 0.3434], ["Lu", 0.0563, 0.3391, 0.4476], ["Lu", 0.9736, 0.3911, 0.1565], ["Hf", 0.8648, 0.7883, 0.4896], ["Lu", 0.106, 0.1331, 0.1209], ["O", 0.7386, 0.9972, 0.1637], ["O", 0.9078, 0.5625, 0.1944], ["O", 0.9576, 0.6971, 0.6438], ["O", 0.4196, 0.5574, 0.9176], ["O", 0.3068, 0.5914, 0.4432], ["O", 0.0369, 0.7487, 0.4102], ["O", 0.3157, 0.1583, 0.6743], ["O", 0.6203, 0.086, 0.6524], ["O", 0.5495, 0.9019, 0.3117], ["O", 0.3505, 0.4989, 0.1562], ["Lu", 0.0226, 0.471, 0.8444], ["Hf", 0.9917, 0.0704, 0.5477], ["O", 0.2125, 0.5094, 0.8038], ["O", 0.9102, 0.1998, 0.1562], ["Lu", 0.1382, 0.6411, 0.5332], ["O", 0.2557, 0.2766, 0.1005], ["O", 0.3359, 0.15, 0.3057], ["O", 0.5604, 0.2726, 0.1149], ["O", 0.6826, 0.5933, 0.755], ["O", 0.5857, 0.7725, 0.0326], ["O", 0.1108, 0.2069, 0.5802], ["O", 0.8737, 0.1288, 0.6777], ["O", 0.7134, 0.8767, 0.5627], ["O", 0.745, 0.3897, 0.202], ["O", 0.2118, 0.9805, 0.1867], ["O", 0.4552, 0.3783, 0.6598], ["O", 0.8705, 0.8758, 0.8446], ["O", 0.6387, 0.5321, 0.9975], ["O", 0.2434, 0.0485, 0.9717], ["O", 0.9189, 0.9608, 0.4007], ["O", 0.7818, 0.7703, 0.3226], ["Hf", 0.2381, 0.8636, 0.0416], ["Hf", 0.6128, 0.3087, 0.3003], ["O", 0.0989, 0.285, 0.8133], ["O", 0.1837, 0.7542, 0.677], ["O", 0.1045, 0.2566, 0.2743], ["O", 0.3495, 0.7329, 0.1116], ["Hf", 0.0329, 0.8304, 0.755], ["O", 0.1183, 0.7633, 0.1665], ["Hf", 0.1873, 0.1241, 0.8197], ["Hf", 0.0893, 0.8924, 0.3092], ["Lu", 0.4596, 0.489, 0.4945], ["Hf", 0.5064, 0.9132, 0.9374], ["O", 0.1089, 0.9977, 0.7216], ["O", 0.8707, 0.353, 0.9725], ["O", 0.356, 0.8364, 0.8891], ["O", 0.8194, 0.607, 0.4848], ["Hf", 0.8494, 0.0946, 0.2842], ["O", 0.5909, 0.6452, 0.2327], ["O", 0.34, 0.2743, 0.8759], ["Lu", 0.7417, 0.7212, 0.8997], ["Lu", 0.8696, 0.9848, 0.0133], ["O", 0.4473, 0.3669, 0.3355]]}, "structure_after_r2scan": {"lattice_angstrom": [[11.108, -0.164, 0.17], [-0.164, 11.157, -0.25], [0.17, -0.25, 11.005]], "sites_fractional": [["Lu", 0.2485, 0.3421, 0.6779], ["Lu", 0.8433, 0.5322, 0.6429], ["O", 0.4893, 0.0865, 0.9044], ["Hf", 0.6825, 0.8283, 0.1927], ["Hf", 0.761, 0.9797, 0.7212], ["O", 0.1043, 0.4531, 0.2898], ["Lu", 0.4054, 0.1576, 0.0743], ["Hf", 0.9019, 0.2223, 0.8405], ["O", 0.3088, 0.3366, 0.4835], ["O", 0.638, 0.8675, 0.8126], ["Lu", 0.2646, 0.4305, 0.9791], ["O", 0.1543, 0.0123, 0.4474], ["O", 0.8229, 0.7916, 0.0589], ["Hf", 0.2767, 0.3765, 0.2885], ["O", 0.9142, 0.1816, 0.4548], ["O", 0.8726, 0.3744, 0.7493], ["O", 0.4111, 0.0195, 0.4705], ["Lu", 0.7366, 0.569, 0.3067], ["O", 0.099, 0.8187, 0.9283], ["O", 0.636, 0.428, 0.4298], ["Hf", 0.5399, 0.4928, 0.7883], ["Lu", 0.3176, 0.6725, 0.7759], ["O", 0.0816, 0.4965, 0.0169], ["O", 0.683, 0.1484, 0.3619], ["O", 0.9902, 0.9963, 0.1848], ["O", 0.9303, 0.9099, 0.6212], ["O", 0.9167, 0.6265, 0.8662], ["O", 0.4501, 0.5995, 0.6633], ["Hf", 0.3889, 0.9526, 0.2901], ["O", 0.6008, 0.3343, 0.8543], ["Lu", 0.6012, 0.0101, 0.4793], ["O", 0.0433, 0.4675, 0.5853], ["Hf", 0.6814, 0.3685, 0.0156], ["O", 0.7781, 0.0935, 0.8956], ["Hf", 0.4821, 0.626, 0.0856], ["Lu", 0.2304, 0.6523, 0.2522], ["Lu", 0.493, 0.1966, 0.7528], ["Lu", 0.9781, 0.682, 0.0488], ["O", 0.0197, 0.1256, 0.9568], ["Hf", 0.2813, 0.1466, 0.4709], ["O", 0.4356, 0.9663, 0.1016], ["O", 0.2694, 0.8212, 0.343], ["Lu", 0.0377, 0.325, 0.4403], ["Lu", 0.9582, 0.41, 0.1495], ["Hf", 0.8631, 0.7858, 0.4852], ["Lu", 0.1176, 0.1415, 0.1449], ["O", 0.7518, 0.9987, 0.1668], ["O", 0.8899, 0.5772, 0.1819], ["O", 0.951, 0.6957, 0.6342], ["O", 0.4144, 0.5596, 0.9129], ["O", 0.2861, 0.5602, 0.4141], ["O", 0.039, 0.744, 0.4024], ["O", 0.3116, 0.1552, 0.6674], ["O", 0.6228, 0.0835, 0.6617], ["O", 0.5576, 0.9002, 0.3108], ["O", 0.337, 0.5145, 0.15], ["Lu", 0.0239, 0.474, 0.8278], ["Hf", 0.0049, 0.0659, 0.5569], ["O", 0.2146, 0.5047, 0.7928], ["O", 0.9487, 0.23, 0.2204], ["Lu", 0.1235, 0.6311, 0.5255], ["O", 0.2551, 0.2887, 0.1155], ["O", 0.3924, 0.1421, 0.2857], ["O", 0.5654, 0.2642, 0.1092], ["O", 0.6875, 0.5852, 0.7477], ["O", 0.5846, 0.7782, 0.0277], ["O", 0.1204, 0.2169, 0.5704], ["O", 0.8822, 0.1224, 0.6873], ["O", 0.7177, 0.8842, 0.5558], ["O", 0.7373, 0.3897, 0.2038], ["O", 0.2196, 0.984, 0.1982], ["O", 0.4624, 0.3718, 0.6657], ["O", 0.8693, 0.8733, 0.8384], ["O", 0.6298, 0.5353, 0.9936], ["O", 0.2396, 0.0531, 0.9842], ["O", 0.9272, 0.9587, 0.4021], ["O", 0.7822, 0.771, 0.3188], ["Hf", 0.2369, 0.8713, 0.0397], ["Hf", 0.6067, 0.2986, 0.2971], ["O", 0.0892, 0.2832, 0.811], ["O", 0.1804, 0.7396, 0.6747], ["O", 0.1719, 0.2246, 0.3311], ["O", 0.3435, 0.7421, 0.1099], ["Hf", 0.0329, 0.8292, 0.7504], ["O", 0.1127, 0.7719, 0.159], ["Hf", 0.1836, 0.1293, 0.8356], ["Hf", 0.0912, 0.895, 0.3119], ["Lu", 0.4543, 0.4784, 0.4952], ["Hf", 0.5074, 0.9162, 0.932], ["O", 0.1084, 0.0007, 0.7281], ["O", 0.8585, 0.3431, 0.9864], ["O", 0.3553, 0.8362, 0.8851], ["O", 0.8083, 0.6078, 0.4774], ["Hf", 0.8573, 0.0932, 0.2973], ["O", 0.5864, 0.652, 0.2271], ["O", 0.3202, 0.273, 0.8709], ["Lu", 0.7406, 0.7217, 0.889], ["Lu", 0.8804, 0.9823, 0.0108], ["O", 0.4548, 0.3899, 0.3038]]}, "run_times": ["r²SCAN and HSE06 on the channel's crystal in our DFT code (8 atoms): 8 s on 16 vCPUs (Intel Xeon).", "melt, quench and vibrations of the glass with PET-MAD, 6 runs (99 atoms): 1,200 to 2,535 s each on 4 vCPUs (AMD EPYC, Intel Xeon).", "r²SCAN relaxation of the glass in our DFT code, 6 runs (99 atoms): 207 to 644 s each on 16 vCPUs (AMD EPYC, Intel Xeon).", "levels of the glass in our DFT code, once with HSE06 and twice with dielectric-dependent PBE0, 6 runs (99 atoms): 538 to 1,775 s each on 16 vCPUs (AMD EPYC, Intel Xeon).", "melt and quench of the insulator on the channel with PET-MAD, 10 runs (268 atoms): 843 to 1,823 s each on 16 vCPUs (AMD EPYC, Intel Xeon).", "r²SCAN relaxation of the stack in our DFT code, 10 runs (364 atoms): 290 to 634 s each on 16 vCPUs (Intel Xeon)."]}